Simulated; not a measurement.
{"formula": "HfCoRuSn", "space_group": "F-43m", "property": "magnetic ground state among collinear orders", "method": {"name": "r²SCAN", "program": "dft", "known_error": "On metals of V to Ni other than oxides and halides in our tests, it told rightly whether a magnet has a net moment or is an antiferromagnet in 82 of 96, made strong magnets' net moments 14% too large on average, and gave moments to 13 of 22 that have no magnetic order. Its competing phases and elements may have used any of our builds. Put on one zero, their energies agreed within 0.13 meV per atom in nine of ten, but about one magnetic run in fifty ended in another state."}, "notes": ["The moments are spins alone, and a site's is that within a sphere whose radius is about 0.4 of its atom's shortest bond.", "The values with spin–orbit coupling rest on a further run, with no atom moved and the spins started along c. All the others leave it out.", "r²SCAN puts the magnetic metals Cr, Fe and Co too low in energy beside many of their compounds, so one that has been made can seem unstable, most of all where that element is among its competing phases.", "Plain r²SCAN's moments in the antiferromagnetic metals that we tested were about right where the measured ones are large, but 1 to 2 μB too high where those are about 2 μB or less. Plain r²SCAN also gives moments, small or large, to many metals that have no magnetic order."], "caution": "Some of these results are doubtful; see the notes after them.", "structure": {"cell": {"a": 6.345}, "sites": [["Hf", "4a", 0, 0, 0], ["Co", "4c", 0.25, 0.25, 0.25], ["Ru", "4d", 0.75, 0.75, 0.75], ["Sn", "4b", 0.5, 0.5, 0.5]], "relaxed_in": "r²SCAN", "starting_structure": "a calculated one from the Open Quantum Materials Database"}, "values": {"magnetic_order": "antiferromagnetic", "kind_of_order_is_decided_in_this_method": true, "net_moment_μB_per_formula_unit": 0.0, "site_moments_μB": {"Co": [1.42, -1.42], "Ru": [0.2, -0.2]}, "with_spin_orbit": {"sizes_of_spin_moments_μB": {"Co": 1.42, "Ru": 0.21}}, "without_it_on_the_same_k_points": {"sizes_of_spin_moments_μB": {"Co": 1.42, "Ru": 0.21}}, "list_of_orders": [{"order": "the ground state's order (spins opposed in 2/3 of the Co–Co pairs at 4.48 Å and none at 6.34 Å)", "energy_meV_per_magnetic_atom": -43}, {"order": "parallel spins", "energy_meV_per_magnetic_atom": 0}, {"order": "spins opposed in 2/3 of the Co–Co pairs at 4.48 Å and 1/3 at 6.34 Å", "energy_meV_per_magnetic_atom": 16.1}, {"order": "spins opposed in half of the Co–Co pairs at 4.48 Å and all at 6.34 Å", "energy_meV_per_magnetic_atom": 204}]}, "ground_state": {"method": "r²SCAN", "program": "dft", "energy_above_hull_meV_per_atom": 69}, "notes_on_the_results": {"notes": ["By their coarse meshes of k-points, the list's energies can be several meV off.", "Spins are opposed in 2/3 of the Co–Co pairs at 4.49 Å and in none at 6.34 Å. The spins form alternating (100) layers, 3.2 Å apart.", "This is the lowest state found from five collinear starts. The list's distances and energies, per Co, are from rougher runs with fewer k-points, on the structure relaxed from parallel spins. With the two compared states relaxed and with the full k-points, this state lies 40 meV per Co below parallel spins. The list leaves out the state without moments, which lies at +374.", "In its magnetic order, a distortion strains the crystal by up to 0.3%, which is averaged out in the structure that is given."]}}